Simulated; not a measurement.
{"formula": "Ba2PuNbO6", "space_group": "C2/m", "property": "relaxed structure and formation energy", "method": {"name": "r²SCAN+U (U = 1 eV on Pu)", "program": "dft", "known_error": "On 18 oxides and halides of Np and Pu in our tests, each left out of the fit of its elements' energies, it missed measured formation enthalpies by 0.04 eV per atom on average, but, partly against estimated enthalpies, it put some halides 0.05 to 0.27 too low."}, "notes": ["A learned potential took the relaxation's first steps, and DFT finished it. No distortion of lower symmetry was looked for, except any that an order of spins or orbitals brings, so the crystal may be unstable against one.", "The values with spin–orbit coupling rest on a further run, with no atom moved and the spins started along c. All the others leave it out.", "The hull is built from a list of measured and predicted phases of these elements, in the same method. Most of those were relaxed by a learned potential and then loosely by DFT, which in a few left the potential's cell as it was.", "The energies of the metals with a U, and of O₂, F₂ and Cl₂, each have a shift that is fitted to measured formation enthalpies.", "The density takes Pu's mass number as 244.", "A label such as O1 counts that element's sites, in the structure's order.", "The formation energy is relative to bcc Ba, Pu's fitted energy, bcc Nb and O₂'s fitted energy.", "Our list of phases has no other structure of this formula, so none was compared.", "The moments on plutonium are the spins alone, without the orbital moment, which opposes the spin and is usually as large or larger. The real moments on plutonium, and their order, may be quite different, or they may vanish. With five 5f electrons plutonium's real moment is about 1 μB at most, and with six it is zero, so a larger spin here doesn't mean a larger real moment.", "Plutonium has no stable isotope, so this crystal is radioactive.", "Its gap is called direct or indirect in the zone of the magnetic cell, which is twice as large as the crystal's primitive cell and folds its bands.", "The formation energy isn't corrected for spin–orbit coupling.", "In our tests on NpO₂ and PuO₂, the gap in r²SCAN+U was 0.9 to 1.4 eV too narrow (against the measured gaps in McCleskey et al., J. Appl. Phys. 113, 013515, 2013).", "With spin–orbit coupling a gap in r²SCAN+U is usually too narrow, so it needn't be nearer the real one than the gap without.", "r²SCAN+U can choose the wrong magnetic order, or give one to a crystal that really has none."], "caution": "Some of these results are doubtful; see the notes after them.", "values": {"formation_energy_eV_per_atom": -3.335, "energy_above_hull_meV_per_atom": 0, "band_gap_eV": 1.24, "gap_is_direct": false, "least_direct_gap_eV": 1.26, "density_g_per_cm3": 7.46, "volume_Å3_per_atom": 15.75, "magnetic_order": "antiferromagnetic", "kind_of_order_is_decided_in_this_method": true, "net_moment_μB_per_formula_unit": 0.0, "band_gap_with_spin_orbit_eV": 0.83, "dimensions_of_bonding": 3, "is_polar": false, "nearest_neighbours_Å": {"Nb–O": 2.0, "Pu–O": 2.32, "Ba–O": 2.73}, "neighbours": {"Ba": "11 O at 2.73 to 3.29 Å [1 more O at 3.40 Å]", "Pu": "6 O (2 at 2.32 and 4 at 2.33 Å) [PuO₆ octahedron]", "Nb": "6 O at 2.00 Å [NbO₆ octahedron]", "O1": "1 Nb at 2.00 Å, 1 Pu at 2.32 Å and 3 Ba (1 at 2.73 and 2 at 3.05 Å)", "O2": "1 Nb at 2.00 Å, 1 Pu at 2.33 Å and 4 Ba (2 at 2.81 to 2.85 and 2 at 3.20 to 3.29 Å)"}, "shortest_distances_of_other_pairs_Å": {"Ba–Nb": 3.69, "Ba–Pu": 3.71}, "lowest_mixture_of_other_formulas": [{"formula": "Ba4Nb2O9", "space_group": "P6_3/m", "share_of_atoms": 0.75, "formation_energy_eV_per_atom": -3.234, "structure_is_from": "the Materials Project"}, {"formula": "Pu2O3", "space_group": "Ia-3", "share_of_atoms": 0.25, "formation_energy_eV_per_atom": -3.512, "structure_is_from": "the Materials Project"}], "energy_above_that_mixture_meV_per_atom": -31}, "structure": {"cell": {"a": 10.442, "b": 6.042, "c": 6.119, "beta": 125.34}, "sites": [["Ba", "4i", 0.2479, 0, 0.7441], ["Pu", "2a", 0, 0, 0], ["Nb", "2d", 0, 0.5, 0.5], ["O", "4i", 0.2691, 0, 0.2094], ["O", "8j", 0.0327, 0.2663, 0.3044]], "relaxed_in": "r²SCAN+U (U = 1 eV on Pu)", "before_relaxation": {"source": "a calculated one, made by putting other elements into a structure from the Materials Project or the Crystallography Open Database and relaxing it with the learned potential PET-OMat", "space_group": "C2/m", "cell": {"a": 10.51, "b": 6.07, "c": 6.119, "beta": 125.36}, "sites": [["Ba", "4i", 0.2489, 0, 0.747], ["Pu", "2a", 0, 0, 0], ["Nb", "2d", 0, 0.5, 0.5], ["O", "4i", 0.2628, 0, 0.2213], ["O", "8j", 0.0217, 0.2613, 0.2856]]}}, "notes_on_the_results": {"notes": ["Through its 11 O, Ba shares faces with 4 Ba, 3 Pu and 3 Nb, edges with 2 Ba, 1 Pu and 1 Nb, and corners with 10 Ba. Through its 6 O, Pu shares faces with 6 Ba, edges with 2 Ba, and corners with 6 Nb. Through its 6 O, Nb shares faces with 6 Ba, edges with 2 Ba, and corners with 6 Pu.", "An order of the f orbitals shifts atoms by up to 0.06 Å, which is averaged out in the structure that is given. Before that averaging, Pu has 6 O (4 at 2.32 and 2 at 2.35 Å).", "Occupations of the f shells' natural orbitals, out of 1 for each spin, with U = 1 eV on Pu: Pu, majority 1.00, 0.99, 0.98 × 2, 0.97, 0.08 × 2 and minority 0.06 × 2, 0.05, 0.02 × 3, 0.00. These 5f orbitals are found without spin–orbit coupling, which would mix them, so the real states are combinations of them.", "The electrons with a U may settle in several states, and this is the lowest that a search found in this cell. The orbitals with a U have less symmetry than the starting structure, and the atoms were free to follow."]}, "run_times": {"relaxation_and_ground_state": ["r²SCAN+U single point, 10 runs (spin-polarised): from 35 s (10 atoms, 48 k-points, light settings) to 2.6 min (10 atoms, 4×4×4 k-mesh) on 4 vCPUs (Intel Xeon), summing to 11 min.", "r²SCAN+U single point, 7 runs (20 atoms, spin-polarised, light settings): from 12 s (24 k-points) to 22 s (32 k-points) on 16 vCPUs (AMD EPYC), summing to 1.9 min.", "r²SCAN+U search for the lowest filling of the orbitals, 3 runs (spin-polarised, light settings): from 51 s (10 atoms, 3×3×3 k-mesh) to 69 s (10 atoms, 16 k-points) on 4 vCPUs (Intel Xeon), summing to 3.1 min.", "r²SCAN+U relaxation, 5 runs (spin-polarised): from 61 s (10 atoms, 6×6×6 k-mesh, 2 steps) to 9.1 min (10 atoms, 5×5×5 k-mesh, 20 steps) on 16 vCPUs, summing to 16 min.", "r²SCAN+U single point with band energies, 4 runs (20 atoms, spin-polarised): from 29 s (24 k-points, bands at 11 k-points) to 72 s (108 k-points, bands at 144 k-points) on 16 vCPUs (AMD EPYC), summing to 3.2 min.", "r²SCAN+U+SOC single point with band energies, 2 runs (20 atoms, 24 k-points): 1.8 min (bands at 11 k-points) and 18 min (with a search for the band edges over many further k-points) on 16 vCPUs (AMD EPYC).", "Together these used 12 vCPU-hours."]}}